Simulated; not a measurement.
{"formula": "RbAg3Te2", "space_group": "C2/m", "property": "electric field gradients and quadrupole couplings", "method": {"name": "r²SCAN+rVV10", "program": "dft", "known_error": "In our tests on 74 crystals, 83 quadrupole couplings of various elements lay typically 10% from the measured ones, and within 25% four times in five, though small ones can be far off."}, "notes": ["The gradients are for atoms at rest. Vzz is the tensor's principal value of largest size. A coupling is the size of eQVzz/h, for the isotope's tabulated quadrupole moment Q (Stone, IAEA, INDC(NDS)-0833, 2021). A site's number counts its element's sites in the structure's order.", "Spin–orbit coupling is left out, which can move the gradients at and beside Te. In our tests it moved some heavy elements' by next to nothing, and Bi's in Bi₂Se₃ by over half.", "The remaining notes are on the crystal's structure and ground state.", "r²SCAN+rVV10 puts Cu's and Ag's filled d levels too high, so such a compound's gap is typically 0.6 to 1.1 eV too narrow, and can close."], "caution": "Some of these results are doubtful; see the notes after them.", "values": {"sites": {"Rb": {"Vzz_1e21_V_per_m2": -1.33, "asymmetry": 0.14, "Vzz_axis": "at 42° to its shortest bond (to Te)", "isotope": "87Rb", "quadrupole_coupling_size_MHz": 4.31, "highest_NQR_line_MHz": 2.16}, "Ag1": {"Vzz_1e21_V_per_m2": 11.4, "asymmetry": 0.19}, "Ag2": {"Vzz_1e21_V_per_m2": -5.31, "asymmetry": 0.67}, "Ag3": {"Vzz_1e21_V_per_m2": 6.19, "asymmetry": 0.93}, "Te1": {"Vzz_1e21_V_per_m2": 6.28, "asymmetry": 0.64}, "Te2": {"Vzz_1e21_V_per_m2": 16.2, "asymmetry": 0.3}}}, "structure": {"cell": {"a": 17.41, "b": 4.559, "c": 9.2, "beta": 112.73}, "sites": [["Rb", "4i", 0.1348, 0, 0.0473], ["Ag", "4i", 0.0613, 0, 0.4134], ["Ag", "4i", 0.3078, 0, 0.5408], ["Ag", "4i", 0.4144, 0, 0.3751], ["Te", "4i", 0.2019, 0, 0.7035], ["Te", "4i", 0.4781, 0, 0.7779]], "relaxed_in": "r²SCAN+rVV10", "starting_structure": "a measured one from the Crystallography Open Database"}, "ground_state": {"method": "r²SCAN+rVV10", "program": "dft", "energy_above_hull_meV_per_atom": 0, "magnetic_order": "none"}, "notes_on_the_results": {"notes": ["Where the asymmetry is near 1, Vzz's sign and axis say little."]}, "run_times": {"this_property": ["r²SCAN+rVV10 single point with electric field gradients (12 atoms, 108 k-points): 9 s on 16 vCPUs (AMD EPYC)."]}}